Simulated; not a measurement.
{"formula": "Ru2Ge3", "space_group": "P-4c2", "property": "surface energy and band edges", "of": {"face": "(0 0 1)", "terminations": ["2 Ge, with Ru at 0.35 Å beneath it as cut", "Ru, with 2 Ge at 0.79 Å beneath it as cut"]}, "method": {"name": "r²SCAN on a slab, with HSE06 for the band edges that are marked so", "program": "dft", "known_error": "In our tests on ten faces, ionisation energies were on average 0.4 eV off in HSE06 and 0.8 in r²SCAN, and up to 1.1 and 1.7 too low (MgO), and seven faces' affinities 0.3 and 0.4 eV off on average, and up to 0.9 and 1.2; the surface energy is untested."}, "notes": ["The band edges given are the crystal's own.", "The surface stress is rough: in our test on one face of a metal, it went from 0.8 to 1.9 N/m with the mesh and the thickness.", "The slab's two sides differ, so its energy and stress are their means, and any pair of numbers is in the order of the terminations.", "The slab is bare and stoichiometric. A learned potential (PET-OMat) chose its cut and starting positions, from which r²SCAN relaxed it, with its middle held. A reconstruction may have been missed.", "The remaining notes are on the crystal's structure and ground state.", "A real form can lie above another if it is made at high pressure or temperature. DFT can also misrank two forms, as r²SCAN puts rutile above anatase, and hcp Co above bcc.", "In an intermetallic compound, boride, carbide or silicide of a transition metal, the gap in r²SCAN can be too wide as well as too narrow."], "caution": "Some of these results are doubtful; see the notes after them.", "values": {"mean_surface_energy_J_per_m2": 2.08, "ionisation_energy_eV": [4.28, 3.94], "electron_affinity_eV": [3.82, 3.48], "ionisation_energy_hse06_eV": [4.24, 3.79], "electron_affinity_hse06_eV": [3.46, 3.01], "work_function_eV": [4.64, 4.3], "mean_tensile_surface_stress_averaged_over_directions_N_per_m": -0.4, "outer_atoms_move_out_from_slab_middle_A": [{"Ge": -0.1}, {"Ru": -0.32}]}, "structure": {"cell": {"a": 5.736, "c": 9.278}, "sites": [["Ru", "2a", 0, 0, 0.25], ["Ru", "2d", 0.5, 0.5, 0], ["Ru", "4i", 0, 0.5, 0.1233], ["Ge", "4e", 0.3265, 0.3265, 0.25], ["Ge", "8j", 0.1517, 0.2823, 0.9143]], "relaxed_in": "r²SCAN", "starting_structure": "a calculated one from the Materials Project", "slab": {"atoms": 60, "thickness_A": 27.8, "surface_cell": {"a": 5.74, "b": 5.74, "gamma": 90.0}}}, "ground_state": {"method": "r²SCAN", "program": "dft", "energy_above_hull_meV_per_atom": 6, "magnetic_order": "none"}, "notes_on_the_results": {"notes": ["The slab has no gap, because its faces have states of their own or charge passes between them. Moments or a larger reconstruction could open a gap and lower the energy.", "In the slab's middle the Fermi level lies 0.4 eV under the crystal's gap. In a thick crystal, charge would pass between the face and the inside and bend the bands, so the ionisation energy and the affinity may be too low by about as much.", "The band edges in HSE06 rest on its gap for the crystal, of 0.78 eV. In our tests on eight semiconductors of Ru or Ir, HSE06's gaps were 0.3 eV wider than measured on average, and r²SCAN's were the nearer in six.", "HSE06 was run on a mesh that is coarse for a slab with no gap, so its band edges are less sure.", "The cut breaks 24.3 Ru–Ge (2.46 to 2.71 Å) bonds per nm², besides 6.1 Ru–Ru (3.09 Å) contacts, for the two new faces together.", "Another cut of this face gives 2.01 J/m².", "Another cut of this face gives 2.05 J/m².", "The remaining notes are on the crystal's structure and ground state.", "The crystal lies 6 meV per atom above another structure of this formula, one from the Materials Project in space group Pbcn."]}, "run_times": {"this_property": ["The learned potential PET-OMat, first guess at the structure, which DFT may not use (20 atoms): 8 s on 4 vCPUs (Intel Xeon).", "The learned potential PET-OMat, screening and relaxations of candidate slabs, 4 runs: from 91 s (at most 128 atoms, 1 face) to 5.9 min (at most 128 atoms, 13 faces) on 16 vCPUs (AMD EPYC), summing to 11 min.", "r²SCAN single point, 36 runs: from 23 s (80 atoms, 4 k-points, cell with vacuum) to 16 min (120 atoms, 25 k-points, cell with vacuum) on 16 vCPUs, summing to 2.2 h.", "r²SCAN single point, 5 runs: from 15 s (20 atoms, 100 k-points) to 16 min (60 atoms, 40 k-points, cell with vacuum) on 4 vCPUs (Intel Xeon), summing to 23 min.", "r²SCAN relaxation in a fixed cell (60 atoms, 8 k-points, cell with vacuum, 7 steps): 5.0 min on 4 vCPUs (Intel Xeon 6975P-C).", "r²SCAN relaxation in a fixed cell, 20 runs (cell with vacuum): from 32 s (40 atoms, 12 k-points, 7 steps) to 15 min (120 atoms, 16 k-points, 7 steps) on 16 vCPUs, summing to 81 min.", "HSE06 single point with band energies (20 atoms, 75 k-points, bands at 2 k-points): 2.0 min on 16 vCPUs (Intel Xeon).", "r²SCAN single point with band energies, 2 runs (20 atoms, bands at 1 k-point): 48 s (75 k-points) and 54 s (64 k-points) on 4 vCPUs (Intel Xeon).", "r²SCAN single point with band energies (120 atoms, 49 k-points, bands at 16 k-points, cell with vacuum): 8.0 min on 16 vCPUs (Intel Xeon).", "HSE06 single point, 7 runs (cell with vacuum): from 6.1 min (40 atoms, 12 k-points) to 33 min (60 atoms, 8 k-points) on 16 vCPUs, summing to 1.7 h.", "Together these used 92 vCPU-hours.", "These runs were for 7 cuts of its faces together."]}}